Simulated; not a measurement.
{"series": "Reduction of V(IV) with 1 × L, at a net charge of 0, to V(III), with a proton for each electron", "what_changes": "the ligand L", "about": "These values are gathered from the members' own records, and the series may have further members that aren't given here. A pair of members is compared in the methods that have both. The methods disagree on it if two put it in opposite orders, each by more than any stated margin, and it's otherwise too close to tell if one is within that margin. Signs are counted likewise. A percentage is null where the mean size is within the margin. Agreement between methods doesn't show that they're right.", "quantities": [{"quantity": "standard potential against the hydrogen electrode, in V, with 12 outer waters", "methods_and_checks": ["Single points in def2-TZVPD and SMD water, with any CCSD(T) in a local approximation (DLPNO) and near its basis limit, on B3LYP-D4's structures and vibrations of the lowest forms that a learned potential proposed, at 25 °C. Any CCSD(T) has ωB97M-V's outer waters. All methods share their arrangements, which scatter by about 6 kJ/mol a solute, so small differences between members may be chance. Against 76 potentials that were measured, or follow from measured constants, ωB97M-V's values with 12 outer waters were 0.20 V off on average (34% of their mean size), with a mean error of +0.12. The other methods' average misses were: PBE0-D3(BJ) 0.19, r²SCAN-D4 0.31, CCSD(T) 0.08 (on 12). Between like-charged cases that differ only in the ion or the ligand, the 104 changes were off by 35% of their measured mean size, and 96% of the 83 of 0.2 V or more had the right sign. Within one oxidation state, the 46 changes were off by 14% of their measured mean size, and 100% of the 35 of 0.2 V or more had the right sign. The check of ωB97M-V, whose marks were 0.3 V, 50% and 85%, was passed."], "members": [{"member": "chloride", "note": "[VOCl(OH)(H₂O)₂] + H₂O + H⁺ + e⁻ ⇌ [VCl(OH)₂(H₂O)₃].", "ωB97M-V": 0.58, "PBE0-D3(BJ)": 0.34, "r²SCAN-D4": 0.0}, {"member": "fluoride", "note": "[VOF(OH)(H₂O)₃] + H⁺ + e⁻ ⇌ [VF(OH)₂(H₂O)₃]. Its record lists a doubt.", "ωB97M-V": 0.68, "PBE0-D3(BJ)": 0.57, "r²SCAN-D4": 0.14}], "agreement": {"margin": 0.05, "all methods": {"on_each_member's_sign": {"agree": 1, "disagree": 0, "too_close_to_tell": 1}, "on_each_pair's_order": {"agree": 1, "disagree": 0}}, "PBE0-D3(BJ) against ωB97M-V": {"on_each_member's_sign": {"agree": 2, "disagree": 0}, "on_each_pair's_order": {"agree": 1, "disagree": 0}, "mean_difference": -0.175, "mean_absolute_difference_as_percent_of_the_mean_size": 27.8, "mean_absolute_difference_in_changes_between_members_as_percent_of_their_mean_size": 130.0}, "r²SCAN-D4 against ωB97M-V": {"on_each_member's_sign": {"agree": 1, "disagree": 0, "too_close_to_tell": 1}, "on_each_pair's_order": {"agree": 1, "disagree": 0}, "mean_difference": -0.56, "mean_absolute_difference_as_percent_of_the_mean_size": 88.9, "mean_absolute_difference_in_changes_between_members_as_percent_of_their_mean_size": 40.0}}}, {"quantity": "standard potential against the hydrogen electrode, in V, with no outer waters", "methods_and_checks": ["Single points in def2-TZVPD and SMD water, with any CCSD(T) in a local approximation (DLPNO) and near its basis limit, on B3LYP-D4's structures and vibrations of the lowest forms that a learned potential proposed, at 25 °C. Each species' form was chosen by ωB97M-V, allowing for outer waters, and so needn't be its lowest without them, or in another method. Against 76 potentials that were measured, or follow from measured constants, ωB97M-V's values with no outer waters were 0.47 V off on average (83% of their mean size), with a mean error of +0.43. The other methods' average misses were: PBE0-D3(BJ) 0.36, r²SCAN-D4 0.27, LC-ωPBE-D3(BJ) 0.44, CCSD(T) 0.29 (on 12). Between like-charged cases that differ only in the ion or the ligand, the 104 changes were off by 29% of their measured mean size, and 99% of the 83 of 0.2 V or more had the right sign. Within one oxidation state, the 46 changes were off by 18% of their measured mean size, and 100% of the 35 of 0.2 V or more had the right sign. The check of ωB97M-V, whose marks were 0.3 V, 50% and 85%, was missed."], "members": [{"member": "chloride", "note": "[VOCl(OH)(H₂O)₂] + H₂O + H⁺ + e⁻ ⇌ [VCl(OH)₂(H₂O)₃].", "ωB97M-V": 0.5, "PBE0-D3(BJ)": 0.34, "r²SCAN-D4": -0.05, "LC-ωPBE-D3(BJ)": 0.44}, {"member": "fluoride", "note": "[VOF(OH)(H₂O)₃] + H⁺ + e⁻ ⇌ [VF(OH)₂(H₂O)₃]. Its record lists a doubt.", "ωB97M-V": 0.55, "PBE0-D3(BJ)": 0.44, "r²SCAN-D4": 0.01, "LC-ωPBE-D3(BJ)": 0.53}], "agreement": {"margin": 0.05, "all methods": {"on_each_member's_sign": {"agree": 0, "disagree": 0, "too_close_to_tell": 2}, "on_each_pair's_order": {"agree": 0, "disagree": 0, "too_close_to_tell": 1}}, "PBE0-D3(BJ) against ωB97M-V": {"on_each_member's_sign": {"agree": 2, "disagree": 0}, "on_each_pair's_order": {"agree": 0, "disagree": 0, "too_close_to_tell": 1}, "mean_difference": -0.135, "mean_absolute_difference_as_percent_of_the_mean_size": 25.7, "mean_absolute_difference_in_changes_between_members_as_percent_of_their_mean_size": 100.0}, "r²SCAN-D4 against ωB97M-V": {"on_each_member's_sign": {"agree": 0, "disagree": 0, "too_close_to_tell": 2}, "on_each_pair's_order": {"agree": 0, "disagree": 0, "too_close_to_tell": 1}, "mean_difference": -0.545, "mean_absolute_difference_as_percent_of_the_mean_size": 103.8, "mean_absolute_difference_in_changes_between_members_as_percent_of_their_mean_size": 20.0}, "LC-ωPBE-D3(BJ) against ωB97M-V": {"on_each_member's_sign": {"agree": 2, "disagree": 0}, "on_each_pair's_order": {"agree": 0, "disagree": 0, "too_close_to_tell": 1}, "mean_difference": -0.04, "mean_absolute_difference_as_percent_of_the_mean_size": 7.6, "mean_absolute_difference_in_changes_between_members_as_percent_of_their_mean_size": 80.0}}}]}